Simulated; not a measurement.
{"formula": "TlInAl2Cl8", "space_group": "R-3", "property": "refractive index and optical absorption", "method": {"name": "r²SCAN with spin–orbit coupling, by independent particles, with the shift that would give HSE06's gap without the coupling, and without excitons, local fields or phonons", "program": "dft", "known_error": "In our tests it missed 15 measured gaps of compounds of Tl, Pb or Bi by 0.4 eV on average, mostly too low, and eight refractive indices were 4% too high."}, "notes": ["Each transition is smeared by 0.1 eV, which limits how well an onset is placed.", "In our tests on five halides of Tl or Pb, HSE06's gap with the coupling was 0.4 to 1.0 eV narrower than the measured one.", "The remaining notes are on the crystal's structure and ground state.", "Without spin–orbit coupling, the gap in r²SCAN+rVV10 of a halide of Tl or Pb is typically about 10% too narrow.", "With spin–orbit coupling a gap in r²SCAN+rVV10 is usually too narrow, so it needn't be nearer the real one than the gap without."], "values": {"refractive_index_at_long_wavelengths": 1.8, "electronic_permittivity": 3.25, "refractive_index_at_589_nm": 1.84, "refractive_index_at_589_nm_by_polarisation": {"across c": 1.84, "along c": 1.85}, "birefringence_at_long_wavelengths": 0.013, "birefringence_at_589_nm": 0.015, "abbe_number": 28, "onset_of_direct_absorption_at_1_per_μm_eV": 4.72, "onset_above_band_gap_eV": 0.01, "onset_of_direct_absorption_at_10_per_μm_eV": 5.3, "direct_absorption_at_589_nm_per_μm": 0, "efficiency_of_an_ideal_solar_cell_0.5_μm_thick_by_direct_absorption_percent": 0.0}, "structure": {"cell": {"a": 6.667, "c": 26.36}, "sites": [["Tl", "3a", 0, 0, 0], ["In", "3b", 0, 0, 0.5], ["Al", "6c", 0, 0, 0.2602], ["Cl", "6c", 0, 0, 0.3412], ["Cl", "18f", -0.0008, 0.4112, 0.4344]], "relaxed_in": "r²SCAN+rVV10", "starting_structure": "a calculated one from the Alexandria database"}, "ground_state": {"method": "r²SCAN+rVV10", "program": "dft", "energy_above_hull_meV_per_atom": 10, "magnetic_order": "none"}, "notes_on_the_results": {"notes": ["Every transition is moved up by 0.57 eV, which without the coupling would make the least direct gap 5.20 eV, as in HSE06. The coupling narrows r²SCAN's least direct gap by 0.48 eV, to 4.15 eV, which the shift makes 4.72 eV. It narrows r²SCAN's band gap by 0.37 eV, and the same change turns the 5.08 eV in HSE06 into 4.71 eV.", "Up to 12 eV, the mean ε₂, smoothed by 0.1 eV, has peaks of 0.52 at 4.9 eV, 4.8 at 5.9 eV and 3.6 at 7.7 eV.", "Without the coupling, by the same functional and shift, absorption would reach 1 per μm at 5.20 eV, which is 0.12 eV above its band gap of 5.08 eV; the index at 589 nm would be 1.84; the Abbe number would be 28.9; a film's efficiency would be 0.0%."]}, "run_times": {"this_property": ["r²SCAN single point, 2 runs (12 atoms): 5 s (32 k-points) and 19 s (196 k-points) on 4 vCPUs.", "r²SCAN single point with band energies, 2 runs (12 atoms, 32 k-points): 9 s (bands at 21 k-points) and 14 s (bands at 50 k-points) on 4 vCPUs.", "HSE06 single point with band energies (12 atoms, 25 k-points, bands at 5 k-points): 13 s on 16 vCPUs (AMD EPYC).", "r²SCAN+SOC single point with band energies (12 atoms, 32 k-points, with a search for the band edges over many further k-points): 5 s on 16 vCPUs (AMD EPYC).", "r²SCAN+SOC single point with independent-particle optics (12 atoms, 81 k-points, 2,187-point k-mesh for the optics, 210 bands): 4.1 min on 16 vCPUs (AMD EPYC).", "r²SCAN single point with independent-particle optics (12 atoms, 81 k-points, 2,187-point k-mesh for the optics, 105 bands): 52 s on 16 vCPUs (AMD EPYC).", "r²SCAN single point with independent-particle optics (12 atoms, 81 k-points, 105 bands, k·p interpolation between the k-points): 54 s on 4 vCPUs (Intel Xeon).", "Together these used 91 vCPU-minutes."]}}